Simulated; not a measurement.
{"material": "amorphous Al₁O₀.₆N₀.₆ on 4H-SiC", "family": "amorphous insulators on GaN and silicon carbide", "design": {"channel": "4H-SiC", "host": "Al", "guest": null, "share": 0.1, "nitrogen": 0.5}, "what": "one periodic stack of amorphous Al₁O₀.₆N₀.₆ and 4H-SiC(0001), with two interfaces", "formula": "Al57C120H24N39O39Si120", "method": "Quenched from the melt with the learned potential PET-MAD, and partly relaxed in r²SCAN with the channel's inner planes held. The barriers use this stack's line-up, HSE06 edges for the channel, and dielectric-dependent PBE0 edges for the vibrating glass. The channel is two mirrored halves, whose backs are capped with hydrogen and face each other across a gap.", "check_against_measurements": {"summary": "Barriers for holes were compared with 18 photoemission values from three groups, mostly of simple oxides on GaN. A change of insulator within one group's values was 0.63 eV off, against 1.03 eV for predicting no change, but among the metal oxides alone it was hardly better than predicting no change. Barriers for electrons failed the same check (1.6 eV off, no better than no change), and oxynitrides, the interface's own dipole and the other properties are unchecked.", "properties": {"barrier for holes": {"bar": "missed, with an error in a change of 0.63 eV, where 0.5 was allowed and predicting no change gives 1.03", "least_change_taken_as_resolved": "0.65 eV"}}, "failed": {"barrier for electrons": "an error in a change of 1.63 eV, against a bar of 0.50 and 1.60 for predicting no change"}}, "known_limit": "Against 12 measured cases on GaN and SiC, ten of this method's conduction edges were within about 0.8 eV, as often high as low. MgO's was about 3 eV too low, and that of an oxide of Al and Ti 1.5 eV too high. So a change in the barrier for electrons between insulators was no better than predicting none.", "caveats": ["By our own rule, a cell is partly crystallised if its cations' strongest Bragg peak is over half a perfect crystal's. Glassy ones have 0.15 to 0.4 of it, and some lie between.", "The hybrid's gaps of these glasses can miss those of real films by about 2 eV either way. Silica's is 9.9 eV against a measured 8.9 (Afanas'ev and Stesmans, 2000), and MgO's barriers on GaN are 2.3 eV for holes and 0.1 for electrons, against a measured 1.2 and 2.8 (Supardan and colleagues, 2019)."], "against_photoemission": "This very pair wasn't compared. In the check's Al₂O₃ on 4H-SiC, the insulator's conduction edge over the channel's valence edge is 0.82 eV below one group's measured value, and the barrier for holes is 0.71 eV above one group's measured value. Nitrogen moves the valence edge, and this design may miss by another amount.", "quench_ps": 13.8, "partly_crystallised": false, "strongest_bragg_peak_of_the_cations": 0.237, "barriers_ev": {"electrons": 0.359, "holes": 1.196}, "r2scan_gap_at_one_k_point_ev": 3.074, "largest_force_left_ev_angstrom": 0.063, "structure_from_learned_potential": {"lattice_angstrom": [[9.228, 5.328, 0.0], [-9.228, 5.328, 0.0], [0.0, 0.0, 45.127]], "sites_fractional": [["Si", 0.9938, 0.4967, 0.6091], ["Si", 0.1673, 0.8348, 0.6079], ["Si", 0.993, 0.0007, 0.6072], ["Si", 0.1631, 0.3356, 0.6079], ["Si", 0.3297, 0.6652, 0.6063], ["Si", 0.3256, 0.1652, 0.6078], ["Si", 0.4952, 0.4932, 0.6083], ["Si", 0.6627, 0.8288, 0.6085], ["Si", 0.4978, 0.0069, 0.6064], ["Si", 0.6646, 0.3344, 0.604], ["Si", 0.8288, 0.6629, 0.6082], ["Si", 0.8308, 0.1653, 0.6087], ["C", 0.1618, 0.6639, 0.5937], ["C", 0.3301, 0.0026, 0.5929], ["C", 0.1631, 0.1689, 0.594], ["C", 0.3311, 0.4993, 0.5935], ["C", 0.4963, 0.8353, 0.5947], ["C", 0.4938, 0.3285, 0.593], ["C", 0.6625, 0.6618, 0.5938], ["C", 0.8276, 0.9987, 0.5933], ["C", 0.6669, 0.1672, 0.5927], ["C", 0.833, 0.5013, 0.5929], ["C", 0.9966, 0.8327, 0.5949], ["C", 0.997, 0.3326, 0.5943], ["Si", 0.1654, 0.6658, 0.5518], ["Si", 0.3327, 0.0007, 0.5513], ["Si", 0.1663, 0.1674, 0.5517], ["Si", 0.3329, 0.4997, 0.5515], ["Si", 0.4995, 0.8338, 0.5519], ["Si", 0.4983, 0.3322, 0.5513], ["Si", 0.6662, 0.6658, 0.552], ["Si", 0.8322, 0.9998, 0.5517], ["Si", 0.6671, 0.1663, 0.5511], ["Si", 0.8341, 0.501, 0.5513], ["Si", 0.9989, 0.8329, 0.5522], ["Si", 0.9995, 0.3332, 0.5519], ["C", 0.1667, 0.5, 0.5376], ["C", 0.3333, 0.8333, 0.5376], ["C", 0.1667, 1.0, 0.5376], ["C", 0.3333, 0.3333, 0.5376], ["C", 0.5, 0.6667, 0.5376], ["C", 0.5, 0.1667, 0.5376], ["C", 0.6667, 0.5, 0.5376], ["C", 0.8333, 0.8333, 0.5376], ["C", 0.6667, 1.0, 0.5376], ["C", 0.8333, 0.3333, 0.5376], ["C", 0.0, 0.6667, 0.5376], ["C", 0.0, 0.1667, 0.5376], ["Si", 0.1667, 0.5, 0.4957], ["Si", 0.3333, 0.8333, 0.4957], ["Si", 0.1667, 1.0, 0.4957], ["Si", 0.3333, 0.3333, 0.4957], ["Si", 0.5, 0.6667, 0.4957], ["Si", 0.5, 0.1667, 0.4957], ["Si", 0.6667, 0.5, 0.4957], ["Si", 0.8333, 0.8333, 0.4957], ["Si", 0.6667, 1.0, 0.4957], ["Si", 0.8333, 0.3333, 0.4957], ["Si", 0.0, 0.6667, 0.4957], ["Si", 0.0, 0.1667, 0.4957], ["C", 0.1667, 0.6667, 0.4817], ["C", 0.3333, 0.0, 0.4817], ["C", 0.1667, 0.1667, 0.4817], ["C", 0.3333, 0.5, 0.4817], ["C", 0.5, 0.8333, 0.4817], ["C", 0.5, 0.3333, 0.4817], ["C", 0.6667, 0.6667, 0.4817], ["C", 0.8333, 0.0, 0.4817], ["C", 0.6667, 0.1667, 0.4817], ["C", 0.8333, 0.5, 0.4817], ["C", 0.0, 0.8333, 0.4817], ["C", 0.0, 0.3333, 0.4817], ["Si", 0.1667, 0.6667, 0.4399], ["Si", 0.3333, 0.0, 0.4399], ["Si", 0.1667, 0.1667, 0.4399], ["Si", 0.3333, 0.5, 0.4399], ["Si", 0.5, 0.8333, 0.4399], ["Si", 0.5, 0.3333, 0.4399], ["Si", 0.6667, 0.6667, 0.4399], ["Si", 0.8333, 0.0, 0.4399], ["Si", 0.6667, 0.1667, 0.4399], ["Si", 0.8333, 0.5, 0.4399], ["Si", 0.0, 0.8333, 0.4399], ["Si", 0.0, 0.3333, 0.4399], ["C", 1.0, 0.5, 0.4261], ["C", 0.1667, 0.8333, 0.4261], ["C", 0.0, 0.0, 0.4261], ["C", 0.1667, 0.3333, 0.4261], ["C", 0.3333, 0.6667, 0.4261], ["C", 0.3333, 0.1667, 0.4261], ["C", 0.5, 0.5, 0.4261], ["C", 0.6667, 0.8333, 0.4261], ["C", 0.5, 1.0, 0.4261], ["C", 0.6667, 0.3333, 0.4261], ["C", 0.8333, 0.6667, 0.4261], ["C", 0.8333, 0.1667, 0.4261], ["Si", 1.0, 0.5, 0.3841], ["Si", 0.1667, 0.8333, 0.3841], ["Si", 0.0, 0.0, 0.3841], ["Si", 0.1667, 0.3333, 0.3841], ["Si", 0.3333, 0.6667, 0.3841], ["Si", 0.3333, 0.1667, 0.3841], ["Si", 0.5, 0.5, 0.3841], ["Si", 0.6667, 0.8333, 0.3841], ["Si", 0.5, 1.0, 0.3841], ["Si", 0.6667, 0.3333, 0.3841], ["Si", 0.8333, 0.6667, 0.3841], ["Si", 0.8333, 0.1667, 0.3841], ["C", 0.1667, 0.6667, 0.3701], ["C", 0.3333, 0.0, 0.3701], ["C", 0.1667, 0.1667, 0.3701], ["C", 0.3333, 0.5, 0.3701], ["C", 0.5, 0.8333, 0.3701], ["C", 0.5, 0.3333, 0.3701], ["C", 0.6667, 0.6667, 0.3701], ["C", 0.8333, 0.0, 0.3701], ["C", 0.6667, 0.1667, 0.3701], ["C", 0.8333, 0.5, 0.3701], ["C", 0.0, 0.8333, 0.3701], ["C", 0.0, 0.3333, 0.3701], ["H", 0.1667, 0.6667, 0.3464], ["H", 0.3333, 0.0, 0.3464], ["H", 0.1667, 0.1667, 0.3464], ["H", 0.3333, 0.5, 0.3464], ["H", 0.5, 0.8333, 0.3464], ["H", 0.5, 0.3333, 0.3464], ["H", 0.6667, 0.6667, 0.3464], ["H", 0.8333, 0.0, 0.3464], ["H", 0.6667, 0.1667, 0.3464], ["H", 0.8333, 0.5, 0.3464], ["H", 0.0, 0.8333, 0.3464], ["H", 0.0, 0.3333, 0.3464], ["Si", 0.0089, 0.5092, 0.9974], ["Si", 0.1757, 0.8455, 0.9997], ["Si", 0.0046, 0.0077, 0.9988], ["Si", 0.1714, 0.3393, 0.0011], ["Si", 0.3426, 0.6762, 0.9998], ["Si", 0.3401, 0.1762, 0.0004], ["Si", 0.5039, 0.5069, 0.9986], ["Si", 0.6727, 0.842, 0.9988], ["Si", 0.5051, 0.0048, 0.0014], ["Si", 0.6713, 0.3377, 0.9988], ["Si", 0.8369, 0.6733, 0.0003], ["Si", 0.8419, 0.1722, 0.0021], ["C", 0.1726, 0.6735, 0.0125], ["C", 0.3409, 0.0085, 0.0146], ["C", 0.1702, 0.1717, 0.0142], ["C", 0.3386, 0.5071, 0.0138], ["C", 0.5059, 0.8394, 0.0143], ["C", 0.5074, 0.342, 0.0132], ["C", 0.6707, 0.6728, 0.0132], ["C", 0.839, 0.0052, 0.0144], ["C", 0.6721, 0.1723, 0.0141], ["C", 0.8399, 0.5063, 0.0121], ["C", 0.0037, 0.8393, 0.0134], ["C", 0.0047, 0.3425, 0.0139], ["Si", 0.1673, 0.6674, 0.0552], ["Si", 0.3345, 0.0013, 0.056], ["Si", 0.1668, 0.167, 0.0557], ["Si", 0.3345, 0.5013, 0.0557], ["Si", 0.501, 0.8341, 0.056], ["Si", 0.5014, 0.3351, 0.0553], ["Si", 0.6673, 0.6677, 0.0554], ["Si", 0.8344, 0.0004, 0.0559], ["Si", 0.6672, 0.1676, 0.056], ["Si", 0.8348, 0.5011, 0.0552], ["Si", 0.0003, 0.8345, 0.0555], ["Si", 0.0008, 0.3355, 0.0559], ["C", 0.1667, 0.5, 0.0696], ["C", 0.3333, 0.8333, 0.0696], ["C", 0.1667, 1.0, 0.0696], ["C", 0.3333, 0.3333, 0.0696], ["C", 0.5, 0.6667, 0.0696], ["C", 0.5, 0.1667, 0.0696], ["C", 0.6667, 0.5, 0.0696], ["C", 0.8333, 0.8333, 0.0696], ["C", 0.6667, 1.0, 0.0696], ["C", 0.8333, 0.3333, 0.0696], ["C", 0.0, 0.6667, 0.0696], ["C", 0.0, 0.1667, 0.0696], ["Si", 0.1667, 0.5, 0.1116], ["Si", 0.3333, 0.8333, 0.1116], ["Si", 0.1667, 1.0, 0.1116], ["Si", 0.3333, 0.3333, 0.1116], ["Si", 0.5, 0.6667, 0.1116], ["Si", 0.5, 0.1667, 0.1116], ["Si", 0.6667, 0.5, 0.1116], ["Si", 0.8333, 0.8333, 0.1116], ["Si", 0.6667, 1.0, 0.1116], ["Si", 0.8333, 0.3333, 0.1116], ["Si", 0.0, 0.6667, 0.1116], ["Si", 0.0, 0.1667, 0.1116], ["C", 0.1667, 0.6667, 0.1256], ["C", 0.3333, 0.0, 0.1256], ["C", 0.1667, 0.1667, 0.1256], ["C", 0.3333, 0.5, 0.1256], ["C", 0.5, 0.8333, 0.1256], ["C", 0.5, 0.3333, 0.1256], ["C", 0.6667, 0.6667, 0.1256], ["C", 0.8333, 0.0, 0.1256], ["C", 0.6667, 0.1667, 0.1256], ["C", 0.8333, 0.5, 0.1256], ["C", 0.0, 0.8333, 0.1256], ["C", 0.0, 0.3333, 0.1256], ["Si", 0.1667, 0.6667, 0.1674], ["Si", 0.3333, 0.0, 0.1674], ["Si", 0.1667, 0.1667, 0.1674], ["Si", 0.3333, 0.5, 0.1674], ["Si", 0.5, 0.8333, 0.1674], ["Si", 0.5, 0.3333, 0.1674], ["Si", 0.6667, 0.6667, 0.1674], ["Si", 0.8333, 0.0, 0.1674], ["Si", 0.6667, 0.1667, 0.1674], ["Si", 0.8333, 0.5, 0.1674], ["Si", 0.0, 0.8333, 0.1674], ["Si", 0.0, 0.3333, 0.1674], ["C", 1.0, 0.5, 0.1812], ["C", 0.1667, 0.8333, 0.1812], ["C", 0.0, 0.0, 0.1812], ["C", 0.1667, 0.3333, 0.1812], ["C", 0.3333, 0.6667, 0.1812], ["C", 0.3333, 0.1667, 0.1812], ["C", 0.5, 0.5, 0.1812], ["C", 0.6667, 0.8333, 0.1812], ["C", 0.5, 1.0, 0.1812], ["C", 0.6667, 0.3333, 0.1812], ["C", 0.8333, 0.6667, 0.1812], ["C", 0.8333, 0.1667, 0.1812], ["Si", 1.0, 0.5, 0.2232], ["Si", 0.1667, 0.8333, 0.2232], ["Si", 0.0, 0.0, 0.2232], ["Si", 0.1667, 0.3333, 0.2232], ["Si", 0.3333, 0.6667, 0.2232], ["Si", 0.3333, 0.1667, 0.2232], ["Si", 0.5, 0.5, 0.2232], ["Si", 0.6667, 0.8333, 0.2232], ["Si", 0.5, 1.0, 0.2232], ["Si", 0.6667, 0.3333, 0.2232], ["Si", 0.8333, 0.6667, 0.2232], ["Si", 0.8333, 0.1667, 0.2232], ["C", 0.1667, 0.6667, 0.2372], ["C", 0.3333, 0.0, 0.2372], ["C", 0.1667, 0.1667, 0.2372], ["C", 0.3333, 0.5, 0.2372], ["C", 0.5, 0.8333, 0.2372], ["C", 0.5, 0.3333, 0.2372], ["C", 0.6667, 0.6667, 0.2372], ["C", 0.8333, 0.0, 0.2372], ["C", 0.6667, 0.1667, 0.2372], ["C", 0.8333, 0.5, 0.2372], ["C", 0.0, 0.8333, 0.2372], ["C", 0.0, 0.3333, 0.2372], ["H", 0.1667, 0.6667, 0.2609], ["H", 0.3333, 0.0, 0.2609], ["H", 0.1667, 0.1667, 0.2609], ["H", 0.3333, 0.5, 0.2609], ["H", 0.5, 0.8333, 0.2609], ["H", 0.5, 0.3333, 0.2609], ["H", 0.6667, 0.6667, 0.2609], ["H", 0.8333, 0.0, 0.2609], ["H", 0.6667, 0.1667, 0.2609], ["H", 0.8333, 0.5, 0.2609], ["H", 0.0, 0.8333, 0.2609], ["H", 0.0, 0.3333, 0.2609], ["N", 0.6688, 0.323, 0.6907], ["N", 0.4919, 0.8212, 0.7357], ["O", 0.5174, 0.7337, 0.9127], ["O", 0.8299, 0.6668, 0.9615], ["Al", 0.8558, 0.969, 0.867], ["Al", 0.4724, 0.1384, 0.8398], ["Al", 0.6826, 0.1031, 0.8802], ["N", 0.0816, 0.859, 0.8064], ["Al", 0.7497, 0.4348, 0.7934], ["Al", 0.0928, 0.5118, 0.7839], ["Al", 0.8784, 0.7367, 0.8221], ["Al", 0.1612, 0.907, 0.7684], ["Al", 0.7614, 0.9805, 0.6696], ["Al", 0.4984, 0.8784, 0.7762], ["Al", 0.7555, 0.3056, 0.7247], ["N", 0.1944, 0.3222, 0.8645], ["O", 0.086, 0.7674, 0.742], ["Al", 0.6629, 0.8888, 0.8233], ["N", 0.5539, 0.1777, 0.8803], ["Al", 0.557, 0.5925, 0.7876], ["Al", 0.0126, 0.5405, 0.8353], ["O", 0.8183, 0.643, 0.6457], ["N", 0.1445, 0.0487, 0.7464], ["Al", 0.1659, 0.6676, 0.6589], ["Al", 0.5216, 0.1456, 0.7756], ["Al", 0.3364, 0.004, 0.6621], ["Al", 0.033, 0.8997, 0.8952], ["N", 0.6549, 0.134, 0.7466], ["O", 0.3345, 0.1778, 0.9648], ["O", 0.4693, 0.4183, 0.8916], ["Al", 0.2546, 0.8394, 0.818], ["Al", 0.5854, 0.3528, 0.8944], ["N", 0.9428, 0.3754, 0.708], ["Al", 0.8996, 0.0863, 0.9344], ["O", 0.7912, 0.8397, 0.8351], ["O", 0.3123, 0.6413, 0.6436], ["Al", 0.3384, 0.5026, 0.6609], ["O", 0.409, 0.8869, 0.91], ["N", 0.0193, 0.7284, 0.9088], ["O", 0.2692, 0.4984, 0.9174], ["Al", 0.2146, 0.1611, 0.8758], ["Al", 0.5269, 0.9981, 0.718], ["Al", 0.5402, 0.8781, 0.9385], ["N", 0.3645, 0.9268, 0.8515], ["Al", 0.7235, 0.7157, 0.6683], ["Al", 0.9815, 0.3031, 0.6715], ["N", 0.1958, 0.8393, 0.6448], ["Al", 0.3596, 0.6145, 0.8211], ["O", 0.5294, 0.0109, 0.9642], ["O", 0.0947, 0.9613, 0.6915], ["N", 0.5887, 0.5989, 0.7454], ["N", 0.9035, 0.6191, 0.8467], ["N", 0.3882, 0.4693, 0.8074], ["Al", 0.1033, 0.4113, 0.9382], ["O", 0.73, 0.5966, 0.7989], ["N", 0.1531, 0.537, 0.7468], ["O", 0.1639, 0.3457, 0.6465], ["O", 0.1636, 0.3438, 0.9656], ["O", 0.6985, 0.0706, 0.919], ["Al", 0.1693, 0.8578, 0.7075], ["Al", 0.3443, 0.4766, 0.8833], ["Al", 0.2797, 0.3089, 0.827], ["N", 0.521, 0.7507, 0.8004], ["Al", 0.4274, 0.5969, 0.9403], ["O", 0.3026, 0.1453, 0.6464], ["O", 0.6684, 0.3408, 0.6403], ["O", 0.1308, 0.173, 0.805], ["N", 0.2282, 0.0478, 0.9063], ["O", 0.6356, 0.5541, 0.6914], ["O", 0.6472, 0.0373, 0.6884], ["O", 0.2499, 0.3494, 0.7446], ["N", 0.3189, 0.1687, 0.8412], ["O", 0.9868, 0.2242, 0.7602], ["Al", 0.9689, 0.9929, 0.7178], ["O", 0.4986, 0.5159, 0.9625], ["N", 0.1938, 0.6361, 0.8152], ["Al", 0.9238, 0.5786, 0.8839], ["O", 0.8893, 0.6038, 0.7037], ["O", 0.626, 0.9206, 0.8634], ["N", 0.7898, 0.8574, 0.6977], ["O", 0.9947, 0.2607, 0.9146], ["N", 0.6663, 0.8209, 0.6453], ["Al", 0.4148, 0.454, 0.7253], ["Al", 0.685, 0.1699, 0.9502], ["Al", 0.1925, 0.0323, 0.9471], ["N", 0.8711, 0.9253, 0.9079], ["Al", 0.0176, 0.3072, 0.875], ["N", 0.9151, 0.4092, 0.8037], ["O", 0.9914, 0.0204, 0.6427], ["O", 0.766, 0.4458, 0.7519], ["Al", 0.8242, 0.5043, 0.9445], ["N", 0.0406, 0.0015, 0.861], ["Al", 0.7255, 0.5541, 0.7259], ["Al", 0.8264, 0.8279, 0.9446], ["O", 0.8161, 0.9466, 0.7492], ["N", 0.1929, 0.6994, 0.6977], ["Al", 0.832, 0.4943, 0.6691], ["Al", 0.125, 0.1149, 0.6693], ["Al", 0.3114, 0.6657, 0.7223], ["N", 0.0001, 0.0047, 0.9598], ["Al", 0.0782, 0.3388, 0.7284], ["N", 0.8246, 0.1684, 0.6475], ["Al", 0.7981, 0.0915, 0.7631], ["Al", 0.3333, 0.1518, 0.7264], ["Al", 0.0324, 0.5798, 0.7216], ["O", 0.8437, 0.1725, 0.9649], ["O", 0.3886, 0.3047, 0.7011], ["O", 0.3495, 0.5432, 0.6998], ["Al", 0.5352, 0.3774, 0.6738], ["N", 0.0171, 0.5228, 0.9555], ["N", 0.3647, 0.0152, 0.7041], ["N", 0.6788, 0.8499, 0.961], ["O", 0.7658, 0.4654, 0.9063], ["N", 0.4742, 0.4676, 0.6455], ["Al", 0.1407, 0.1953, 0.7668], ["N", 0.9922, 0.4966, 0.6484], ["O", 0.3626, 0.693, 0.9629], ["Al", 0.3644, 0.0026, 0.8895], ["O", 0.3835, 0.632, 0.861], ["N", 0.687, 0.3336, 0.9606], ["N", 0.8484, 0.1704, 0.8571], ["Al", 0.1163, 0.7165, 0.9398], ["N", 0.0391, 0.1852, 0.6964], ["O", 0.5019, 0.0474, 0.6429], ["N", 0.1871, 0.868, 0.9628], ["O", 0.0157, 0.4752, 0.8726], ["N", 0.619, 0.2482, 0.8111], ["N", 0.7076, 0.0402, 0.799], ["Al", 0.6655, 0.1833, 0.6637], ["Al", 0.4527, 0.7977, 0.8804], ["Al", 0.6617, 0.7983, 0.7306], ["O", 0.45, 0.2357, 0.7561], ["Al", 0.784, 0.2164, 0.8189], ["Al", 0.1326, 0.0292, 0.8257], ["N", 0.365, 0.9458, 0.7831]]}, "structure_after_r2scan": {"lattice_angstrom": [[9.228, 5.328, 0.0], [-9.228, 5.328, 0.0], [0.0, 0.0, 45.127]], "sites_fractional": [["Si", 0.9918, 0.4931, 0.6089], ["Si", 0.1664, 0.8305, 0.608], ["Si", 0.9916, 0.9967, 0.607], ["Si", 0.1607, 0.332, 0.6078], ["Si", 0.3288, 0.662, 0.6064], ["Si", 0.3236, 0.1607, 0.6078], ["Si", 0.4933, 0.4893, 0.6084], ["Si", 0.6616, 0.825, 0.6084], ["Si", 0.4967, 0.0035, 0.6062], ["Si", 0.663, 0.3319, 0.6043], ["Si", 0.8277, 0.6604, 0.6078], ["Si", 0.8292, 0.1611, 0.6086], ["C", 0.1609, 0.6606, 0.5936], ["C", 0.3289, 0.9992, 0.5929], ["C", 0.1618, 0.1657, 0.5942], ["C", 0.3297, 0.4962, 0.5935], ["C", 0.4954, 0.8326, 0.5947], ["C", 0.4924, 0.3251, 0.5931], ["C", 0.6609, 0.6586, 0.5937], ["C", 0.8265, 0.9954, 0.5932], ["C", 0.6657, 0.165, 0.5928], ["C", 0.831, 0.4982, 0.5928], ["C", 0.9963, 0.8299, 0.5948], ["C", 0.995, 0.3292, 0.5943], ["Si", 0.1651, 0.6651, 0.5518], ["Si", 0.3326, 0.0002, 0.5513], ["Si", 0.1662, 0.167, 0.5517], ["Si", 0.3327, 0.4991, 0.5516], ["Si", 0.4993, 0.8334, 0.552], ["Si", 0.4981, 0.3316, 0.5514], ["Si", 0.6658, 0.665, 0.5519], ["Si", 0.8319, 0.9992, 0.5517], ["Si", 0.667, 0.166, 0.5512], ["Si", 0.8337, 0.5004, 0.5513], ["Si", 0.9989, 0.8323, 0.5522], ["Si", 0.9992, 0.3326, 0.552], ["C", 0.1667, 0.5, 0.5376], ["C", 0.3333, 0.8333, 0.5376], ["C", 0.1667, 1.0, 0.5376], ["C", 0.3333, 0.3333, 0.5376], ["C", 0.5, 0.6667, 0.5376], ["C", 0.5, 0.1667, 0.5376], ["C", 0.6667, 0.5, 0.5376], ["C", 0.8333, 0.8333, 0.5376], ["C", 0.6667, 1.0, 0.5376], ["C", 0.8333, 0.3333, 0.5376], ["C", 0.0, 0.6667, 0.5376], ["C", 0.0, 0.1667, 0.5376], ["Si", 0.1667, 0.5, 0.4957], ["Si", 0.3333, 0.8333, 0.4957], ["Si", 0.1667, 1.0, 0.4957], ["Si", 0.3333, 0.3333, 0.4957], ["Si", 0.5, 0.6667, 0.4957], ["Si", 0.5, 0.1667, 0.4957], ["Si", 0.6667, 0.5, 0.4957], ["Si", 0.8333, 0.8333, 0.4957], ["Si", 0.6667, 1.0, 0.4957], ["Si", 0.8333, 0.3333, 0.4957], ["Si", 0.0, 0.6667, 0.4957], ["Si", 0.0, 0.1667, 0.4957], ["C", 0.1667, 0.6667, 0.4817], ["C", 0.3333, 0.0, 0.4817], ["C", 0.1667, 0.1667, 0.4817], ["C", 0.3333, 0.5, 0.4817], ["C", 0.5, 0.8333, 0.4817], ["C", 0.5, 0.3333, 0.4817], ["C", 0.6667, 0.6667, 0.4817], ["C", 0.8333, 0.0, 0.4817], ["C", 0.6667, 0.1667, 0.4817], ["C", 0.8333, 0.5, 0.4817], ["C", 0.0, 0.8333, 0.4817], ["C", 0.0, 0.3333, 0.4817], ["Si", 0.1667, 0.6667, 0.4399], ["Si", 0.3333, 0.0, 0.4399], ["Si", 0.1667, 0.1667, 0.4399], ["Si", 0.3333, 0.5, 0.4399], ["Si", 0.5, 0.8333, 0.4399], ["Si", 0.5, 0.3333, 0.4399], ["Si", 0.6667, 0.6667, 0.4399], ["Si", 0.8333, 0.0, 0.4399], ["Si", 0.6667, 0.1667, 0.4399], ["Si", 0.8333, 0.5, 0.4399], ["Si", 0.0, 0.8333, 0.4399], ["Si", 0.0, 0.3333, 0.4399], ["C", 1.0, 0.5, 0.4261], ["C", 0.1667, 0.8333, 0.4261], ["C", 0.0, 0.0, 0.4261], ["C", 0.1667, 0.3333, 0.4261], ["C", 0.3333, 0.6667, 0.4261], ["C", 0.3333, 0.1667, 0.4261], ["C", 0.5, 0.5, 0.4261], ["C", 0.6667, 0.8333, 0.4261], ["C", 0.5, 1.0, 0.4261], ["C", 0.6667, 0.3333, 0.4261], ["C", 0.8333, 0.6667, 0.4261], ["C", 0.8333, 0.1667, 0.4261], ["Si", 1.0, 0.5, 0.3841], ["Si", 0.1667, 0.8333, 0.3841], ["Si", 0.0, 0.0, 0.3841], ["Si", 0.1667, 0.3333, 0.3841], ["Si", 0.3333, 0.6667, 0.3841], ["Si", 0.3333, 0.1667, 0.3841], ["Si", 0.5, 0.5, 0.3841], ["Si", 0.6667, 0.8333, 0.3841], ["Si", 0.5, 1.0, 0.3841], ["Si", 0.6667, 0.3333, 0.3841], ["Si", 0.8333, 0.6667, 0.3841], ["Si", 0.8333, 0.1667, 0.3841], ["C", 0.1667, 0.6667, 0.3701], ["C", 0.3333, 0.0, 0.3701], ["C", 0.1667, 0.1667, 0.3701], ["C", 0.3333, 0.5, 0.3701], ["C", 0.5, 0.8333, 0.3701], ["C", 0.5, 0.3333, 0.3701], ["C", 0.6667, 0.6667, 0.3701], ["C", 0.8333, 0.0, 0.3701], ["C", 0.6667, 0.1667, 0.3701], ["C", 0.8333, 0.5, 0.3701], ["C", 0.0, 0.8333, 0.3701], ["C", 0.0, 0.3333, 0.3701], ["H", 0.1667, 0.6667, 0.3464], ["H", 0.3333, 0.0, 0.3464], ["H", 0.1667, 0.1667, 0.3464], ["H", 0.3333, 0.5, 0.3464], ["H", 0.5, 0.8333, 0.3464], ["H", 0.5, 0.3333, 0.3464], ["H", 0.6667, 0.6667, 0.3464], ["H", 0.8333, 0.0, 0.3464], ["H", 0.6667, 0.1667, 0.3464], ["H", 0.8333, 0.5, 0.3464], ["H", 0.0, 0.8333, 0.3464], ["H", 0.0, 0.3333, 0.3464], ["Si", 0.0068, 0.5036, 0.9975], ["Si", 0.1734, 0.8401, 0.9994], ["Si", 0.0028, 0.0032, 0.9986], ["Si", 0.1707, 0.3363, 0.0013], ["Si", 0.3416, 0.6719, 0.0002], ["Si", 0.3373, 0.1715, 1.0], ["Si", 0.5021, 0.5022, 0.9991], ["Si", 0.673, 0.8394, 0.999], ["Si", 0.5027, 0.0002, 0.0015], ["Si", 0.6686, 0.3323, 0.9984], ["Si", 0.8349, 0.6678, 0.0004], ["Si", 0.8401, 0.1682, 0.0021], ["C", 0.1715, 0.6693, 0.0124], ["C", 0.3387, 0.0045, 0.0144], ["C", 0.169, 0.1687, 0.0141], ["C", 0.3375, 0.5037, 0.0142], ["C", 0.5048, 0.8359, 0.0144], ["C", 0.505, 0.3372, 0.013], ["C", 0.6696, 0.6692, 0.0133], ["C", 0.8383, 0.0025, 0.0145], ["C", 0.6704, 0.168, 0.014], ["C", 0.8378, 0.5016, 0.0121], ["C", 0.0021, 0.8349, 0.0133], ["C", 0.0033, 0.3381, 0.0139], ["Si", 0.1671, 0.6666, 0.0551], ["Si", 0.3342, 0.0007, 0.0558], ["Si", 0.1665, 0.1664, 0.0556], ["Si", 0.3343, 0.5007, 0.0558], ["Si", 0.5009, 0.8335, 0.056], ["Si", 0.5009, 0.334, 0.0552], ["Si", 0.6671, 0.6672, 0.0554], ["Si", 0.8344, 1.0, 0.0559], ["Si", 0.6668, 0.1668, 0.0559], ["Si", 0.8343, 0.5002, 0.0551], ["Si", 0.0, 0.8338, 0.0554], ["Si", 0.0005, 0.3347, 0.0559], ["C", 0.1667, 0.5, 0.0696], ["C", 0.3333, 0.8333, 0.0696], ["C", 0.1667, 1.0, 0.0696], ["C", 0.3333, 0.3333, 0.0696], ["C", 0.5, 0.6667, 0.0696], ["C", 0.5, 0.1667, 0.0696], ["C", 0.6667, 0.5, 0.0696], ["C", 0.8333, 0.8333, 0.0696], ["C", 0.6667, 1.0, 0.0696], ["C", 0.8333, 0.3333, 0.0696], ["C", 0.0, 0.6667, 0.0696], ["C", 0.0, 0.1667, 0.0696], ["Si", 0.1667, 0.5, 0.1116], ["Si", 0.3333, 0.8333, 0.1116], ["Si", 0.1667, 1.0, 0.1116], ["Si", 0.3333, 0.3333, 0.1116], ["Si", 0.5, 0.6667, 0.1116], ["Si", 0.5, 0.1667, 0.1116], ["Si", 0.6667, 0.5, 0.1116], ["Si", 0.8333, 0.8333, 0.1116], ["Si", 0.6667, 1.0, 0.1116], ["Si", 0.8333, 0.3333, 0.1116], ["Si", 0.0, 0.6667, 0.1116], ["Si", 0.0, 0.1667, 0.1116], ["C", 0.1667, 0.6667, 0.1256], ["C", 0.3333, 0.0, 0.1256], ["C", 0.1667, 0.1667, 0.1256], ["C", 0.3333, 0.5, 0.1256], ["C", 0.5, 0.8333, 0.1256], ["C", 0.5, 0.3333, 0.1256], ["C", 0.6667, 0.6667, 0.1256], ["C", 0.8333, 0.0, 0.1256], ["C", 0.6667, 0.1667, 0.1256], ["C", 0.8333, 0.5, 0.1256], ["C", 0.0, 0.8333, 0.1256], ["C", 0.0, 0.3333, 0.1256], ["Si", 0.1667, 0.6667, 0.1674], ["Si", 0.3333, 0.0, 0.1674], ["Si", 0.1667, 0.1667, 0.1674], ["Si", 0.3333, 0.5, 0.1674], ["Si", 0.5, 0.8333, 0.1674], ["Si", 0.5, 0.3333, 0.1674], ["Si", 0.6667, 0.6667, 0.1674], ["Si", 0.8333, 0.0, 0.1674], ["Si", 0.6667, 0.1667, 0.1674], ["Si", 0.8333, 0.5, 0.1674], ["Si", 0.0, 0.8333, 0.1674], ["Si", 0.0, 0.3333, 0.1674], ["C", 1.0, 0.5, 0.1812], ["C", 0.1667, 0.8333, 0.1812], ["C", 0.0, 0.0, 0.1812], ["C", 0.1667, 0.3333, 0.1812], ["C", 0.3333, 0.6667, 0.1812], ["C", 0.3333, 0.1667, 0.1812], ["C", 0.5, 0.5, 0.1812], ["C", 0.6667, 0.8333, 0.1812], ["C", 0.5, 1.0, 0.1812], ["C", 0.6667, 0.3333, 0.1812], ["C", 0.8333, 0.6667, 0.1812], ["C", 0.8333, 0.1667, 0.1812], ["Si", 1.0, 0.5, 0.2232], ["Si", 0.1667, 0.8333, 0.2232], ["Si", 0.0, 0.0, 0.2232], ["Si", 0.1667, 0.3333, 0.2232], ["Si", 0.3333, 0.6667, 0.2232], ["Si", 0.3333, 0.1667, 0.2232], ["Si", 0.5, 0.5, 0.2232], ["Si", 0.6667, 0.8333, 0.2232], ["Si", 0.5, 1.0, 0.2232], ["Si", 0.6667, 0.3333, 0.2232], ["Si", 0.8333, 0.6667, 0.2232], ["Si", 0.8333, 0.1667, 0.2232], ["C", 0.1667, 0.6667, 0.2372], ["C", 0.3333, 0.0, 0.2372], ["C", 0.1667, 0.1667, 0.2372], ["C", 0.3333, 0.5, 0.2372], ["C", 0.5, 0.8333, 0.2372], ["C", 0.5, 0.3333, 0.2372], ["C", 0.6667, 0.6667, 0.2372], ["C", 0.8333, 0.0, 0.2372], ["C", 0.6667, 0.1667, 0.2372], ["C", 0.8333, 0.5, 0.2372], ["C", 0.0, 0.8333, 0.2372], ["C", 0.0, 0.3333, 0.2372], ["H", 0.1667, 0.6667, 0.2609], ["H", 0.3333, 0.0, 0.2609], ["H", 0.1667, 0.1667, 0.2609], ["H", 0.3333, 0.5, 0.2609], ["H", 0.5, 0.8333, 0.2609], ["H", 0.5, 0.3333, 0.2609], ["H", 0.6667, 0.6667, 0.2609], ["H", 0.8333, 0.0, 0.2609], ["H", 0.6667, 0.1667, 0.2609], ["H", 0.8333, 0.5, 0.2609], ["H", 0.0, 0.8333, 0.2609], ["H", 0.0, 0.3333, 0.2609], ["N", 0.6665, 0.3119, 0.6912], ["N", 0.4883, 0.8051, 0.7356], ["O", 0.5124, 0.7118, 0.9144], ["O", 0.825, 0.6571, 0.9616], ["Al", 0.8501, 0.9498, 0.8669], ["Al", 0.4652, 0.1201, 0.8399], ["Al", 0.6749, 0.082, 0.8803], ["N", 0.0768, 0.8393, 0.8061], ["Al", 0.7452, 0.4154, 0.7935], ["Al", 0.089, 0.4912, 0.7838], ["Al", 0.8731, 0.7178, 0.8218], ["Al", 0.1576, 0.8897, 0.7683], ["Al", 0.7583, 0.9706, 0.6697], ["Al", 0.4924, 0.858, 0.7764], ["Al", 0.7542, 0.2902, 0.7247], ["N", 0.1846, 0.3004, 0.8644], ["O", 0.0828, 0.7513, 0.7417], ["Al", 0.6565, 0.8682, 0.8233], ["N", 0.5472, 0.1588, 0.8807], ["Al", 0.55, 0.572, 0.7874], ["Al", 0.0068, 0.521, 0.835], ["O", 0.8169, 0.6386, 0.6452], ["N", 0.1415, 0.0323, 0.7462], ["Al", 0.1622, 0.6584, 0.6586], ["Al", 0.5179, 0.126, 0.7757], ["Al", 0.3349, 0.9951, 0.6622], ["Al", 0.0256, 0.8804, 0.8953], ["N", 0.6527, 0.1183, 0.7466], ["O", 0.3281, 0.1676, 0.9644], ["O", 0.4595, 0.3981, 0.8926], ["Al", 0.2494, 0.8198, 0.8179], ["Al", 0.576, 0.3325, 0.8951], ["N", 0.9412, 0.3591, 0.7079], ["Al", 0.882, 0.0666, 0.9345], ["O", 0.7855, 0.8206, 0.8349], ["O", 0.3106, 0.6351, 0.6436], ["Al", 0.3344, 0.4945, 0.6607], ["O", 0.4053, 0.8664, 0.9099], ["N", 0.0117, 0.7083, 0.9086], ["O", 0.2566, 0.4825, 0.9168], ["Al", 0.2068, 0.1396, 0.8754], ["Al", 0.5237, 0.983, 0.7181], ["Al", 0.5284, 0.8565, 0.9404], ["N", 0.3581, 0.9123, 0.8509], ["Al", 0.7187, 0.7058, 0.6678], ["Al", 0.981, 0.289, 0.6716], ["N", 0.1962, 0.8317, 0.6448], ["Al", 0.3537, 0.5951, 0.8215], ["O", 0.5248, 0.0011, 0.9643], ["O", 0.0898, 0.9442, 0.6914], ["N", 0.5837, 0.5805, 0.7449], ["N", 0.899, 0.6007, 0.8461], ["N", 0.3791, 0.4492, 0.8071], ["Al", 0.0902, 0.3944, 0.9383], ["O", 0.7221, 0.5753, 0.799], ["N", 0.1495, 0.5206, 0.7467], ["O", 0.1589, 0.3418, 0.6464], ["O", 0.1682, 0.3469, 0.9658], ["O", 0.6968, 0.0581, 0.9192], ["Al", 0.1659, 0.8424, 0.7074], ["Al", 0.3335, 0.4536, 0.8835], ["Al", 0.2716, 0.2892, 0.8268], ["N", 0.5146, 0.7299, 0.8005], ["Al", 0.4103, 0.5723, 0.9408], ["O", 0.2977, 0.1355, 0.6466], ["O", 0.6668, 0.3385, 0.6408], ["O", 0.1231, 0.1519, 0.8049], ["N", 0.2219, 0.0279, 0.906], ["O", 0.6371, 0.5439, 0.6906], ["O", 0.6442, 0.0264, 0.6884], ["O", 0.2456, 0.3323, 0.7446], ["N", 0.3129, 0.1517, 0.8411], ["O", 0.9819, 0.2052, 0.76], ["Al", 0.9657, 0.9778, 0.7177], ["O", 0.4951, 0.507, 0.9631], ["N", 0.1883, 0.6159, 0.8152], ["Al", 0.9159, 0.5594, 0.8833], ["O", 0.8861, 0.588, 0.7036], ["O", 0.6204, 0.8985, 0.8639], ["N", 0.7859, 0.846, 0.6974], ["O", 0.9863, 0.2431, 0.9149], ["N", 0.6642, 0.8136, 0.6451], ["Al", 0.409, 0.4384, 0.7252], ["Al", 0.6799, 0.1593, 0.9499], ["Al", 0.1869, 0.0206, 0.9468], ["N", 0.8644, 0.9081, 0.9078], ["Al", 0.0089, 0.2865, 0.8752], ["N", 0.9104, 0.3884, 0.8036], ["O", 0.9886, 0.0127, 0.6426], ["O", 0.7631, 0.4292, 0.7519], ["Al", 0.8206, 0.4955, 0.944], ["N", 0.0342, 0.9798, 0.8609], ["Al", 0.7202, 0.5339, 0.7253], ["Al", 0.8226, 0.8167, 0.9447], ["O", 0.8116, 0.9274, 0.7495], ["N", 0.1894, 0.6848, 0.6976], ["Al", 0.8278, 0.4867, 0.6681], ["Al", 0.1212, 0.0976, 0.6693], ["Al", 0.3068, 0.6508, 0.7223], ["N", 0.9963, 0.9954, 0.9596], ["Al", 0.0746, 0.3222, 0.7283], ["N", 0.8217, 0.1599, 0.6475], ["Al", 0.7929, 0.0723, 0.7631], ["Al", 0.3311, 0.1371, 0.7264], ["Al", 0.0281, 0.5635, 0.7215], ["O", 0.8413, 0.1678, 0.9649], ["O", 0.39, 0.2923, 0.7014], ["O", 0.3445, 0.5282, 0.6998], ["Al", 0.534, 0.3678, 0.6732], ["N", 0.0117, 0.5124, 0.9557], ["N", 0.3617, 0.0004, 0.7041], ["N", 0.6827, 0.8506, 0.9611], ["O", 0.7575, 0.45, 0.906], ["N", 0.4698, 0.459, 0.6455], ["Al", 0.1364, 0.1776, 0.7668], ["N", 0.9884, 0.4916, 0.6479], ["O", 0.365, 0.687, 0.963], ["Al", 0.3578, 0.9805, 0.8893], ["O", 0.3788, 0.6114, 0.8616], ["N", 0.6833, 0.3248, 0.9603], ["N", 0.8408, 0.1476, 0.8571], ["Al", 0.1121, 0.7044, 0.9397], ["N", 0.0381, 0.1702, 0.6963], ["O", 0.5012, 0.0432, 0.6429], ["N", 0.1831, 0.8572, 0.9624], ["O", 0.0059, 0.4536, 0.8724], ["N", 0.6139, 0.2283, 0.8113], ["N", 0.7003, 0.0192, 0.7988], ["Al", 0.6641, 0.1743, 0.6641], ["Al", 0.4535, 0.7731, 0.8822], ["Al", 0.6578, 0.7812, 0.7304], ["O", 0.4455, 0.2155, 0.7565], ["Al", 0.7771, 0.1951, 0.8189], ["Al", 0.1275, 0.0088, 0.8256], ["N", 0.3598, 0.9264, 0.7827]]}, "definitions": "The barrier for holes is the channel's valence edge less the insulator's, and that for electrons is the insulator's conduction edge less the channel's. By our own rule, the glass's valence edge passes over one filled level for every 20 anions, which in oxides usually puts it 0.2 to 0.7 eV under the highest, and with nitrogen can put it further. Its conduction edge passes over up to as many empty levels that are spread over fewer than ten atoms.", "run_times": ["r²SCAN and HSE06 on the channel's crystal (8 atoms): 8 s on 16 vCPUs (Intel Xeon).", "melt, quench and vibrations of the glass with PET-MAD, 6 runs (132 atoms): 2,852 to 2,933 s each on 4 vCPUs (AMD EPYC).", "r²SCAN relaxation of the glass in the DFT code, 6 runs (132 atoms): 133 to 817 s each on 16 vCPUs (AMD EPYC, Intel Xeon).", "levels of the glass in the DFT code, once with HSE06 and twice with dielectric-dependent PBE0, 6 runs (132 atoms): 118 to 254 s each on 16 vCPUs (AMD EPYC, Intel Xeon).", "melt and quench of the insulator on the channel with PET-MAD, 10 runs (303 atoms): 832 to 2,089 s each on 16 vCPUs (AMD EPYC, Intel Xeon).", "r²SCAN relaxation of the stack in the DFT code, 10 runs (399 atoms): 154 to 648 s each on 16 vCPUs (AMD EPYC, Intel Xeon)."]}